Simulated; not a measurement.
{"formula": "U2Ir2Sn", "space_group": "P4/mbm", "property": "Mössbauer parameters", "of": {"nucleus": "193Ir"}, "method": {"name": "r²SCAN", "program": "dft", "known_error": "These runs use the DFT code's usual PAW data, as the ground state did."}, "notes": ["The hyperfine field rests on the calculated magnetic order, leaves out its orbital and dipolar parts, which can be as large, and isn't given as a value. It has hardly been tested at this nucleus, and may be several times off.", "Spin–orbit coupling is left out, which can move the gradients at and beside U, Ir and Sn. In our tests it moved some heavy elements' by next to nothing, and Bi's in Bi₂Se₃ by over half.", "The gradients are those of the magnetic state, whose order, uneven filling of the orbitals or slight distortion can give a site a gradient or an asymmetry that the structure's symmetry forbids.", "The remaining notes are on the crystal's structure and ground state.", "A partly filled 5f shell has several states in r²SCAN, and a calculation can end in one that is up to 0.1 eV per atom above the lowest, with another gap and another ranking of the magnetic orders. In our tests, r²SCAN's volumes for metals with moments on uranium ran from 4% too small to 7% too large.", "DFT can miss strong correlation in the 5f bands of uranium, so the real states at the Fermi level may be quite different.", "r²SCAN can give a metal moments that are too large, or that the real one lacks, and can choose the wrong order."], "caution": "The crystal's structure or ground state is in some doubt; see the notes after the results.", "values": {"sites": {"Ir": {"isomer_shift_mm_per_s": 2.3, "quadrupole_splitting_mm_per_s": 4.99, "Vzz_1e21_V_per_m2": 30.5, "asymmetry": 0.61, "Vzz_axis": "along c", "contact_hyperfine_field_T": null}}}, "structure": {"cell": {"a": 7.654, "c": 3.615}, "sites": [["U", "4g", 0.1697, 0.6697, 0], ["Ir", "4h", 0.3649, 0.8649, 0.5], ["Sn", "2b", 0, 0, 0.5]], "relaxed_in": "r²SCAN", "starting_structure": "a calculated one from the Materials Project"}, "ground_state": {"method": "r²SCAN", "program": "dft", "energy_above_hull_meV_per_atom": 21, "magnetic_order": "antiferromagnetic"}, "notes_on_the_results": {"notes": ["The parameters are for atoms at rest. Velocities are for the γ ray of 73 keV. The splitting has the sign of eQVzz, for the ground level's tabulated quadrupole moment Q of +751 mb (Stone, IAEA, INDC(NDS)-0833, 2021).", "At Ir the calculation gives a contact hyperfine field of zero.", "By Löwdin's projections in the DFT code, Ir's d orbitals hold 7.91 electrons, and dxy + dx²−y² − (dxz + dyz)/2 − dz² is −0.01, with z along the axis of Vzz. These counts move charge from anions to cations, so they compare only between sites with like neighbours, and to about 0.03 electron. A positive imbalance makes Vzz more positive, but uneven p orbitals, which aren't counted, often outweigh it.", "The isomer shift is against Ir metal, from the density at the nucleus by a straight line that is fitted to the measured shifts of 7 sites. So few sites make the known error itself unsure, and five of them are complex ions, which we calculated in salts of our own choice.", "The remaining notes are on the crystal's structure and ground state.", "The ground state's moments on uranium are the spins alone, without the orbital moments that spin–orbit coupling brings. The real moments on uranium, and their order, may be quite different, and in many such metals they vanish.", "In its magnetic order, a distortion shifts atoms by up to 0.01 Å, which is averaged out in the structure that is given."]}, "run_times": {"this_property": ["r²SCAN single point with electric field gradients (20 atoms, 500 k-points, spin-polarised): 5.0 min on 16 vCPUs (Intel Xeon).", "r²SCAN single point with electric field gradients on a coarser k-mesh as a check (20 atoms, 256 k-points, spin-polarised): 1.9 min on 16 vCPUs (Intel Xeon).", "r²SCAN single point (20 atoms, 256 k-points, spin-polarised): 2.0 min on 16 vCPUs (AMD EPYC).", "Together these used 2.4 vCPU-hours."]}}